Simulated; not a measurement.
{"formula": "SrPdSn4", "space_group": "Cmcm", "property": "Mössbauer parameters", "of": {"nucleus": "119Sn"}, "method": {"name": "r²SCAN", "program": "dft", "known_error": "In our tests its isomer shifts missed 27 measured ones by 0.12 mm/s on average, and its splittings were typically a quarter off, and too large for tin(II)."}, "notes": ["The parameters are for atoms at rest. Velocities are for the γ ray of 23.87 keV. The splitting has the sign of eQVzz, for the excited level's tabulated quadrupole moment Q of −132 mb (Stone, IAEA, INDC(NDS)-0833, 2021). A site's number counts its element's sites in the structure's order.", "The isomer shift is against CaSnO₃ or SnO₂, from the density at the nucleus by a straight line that is fitted to the measured shifts of 27 sites. How well it ranks similar crystals hasn't been tested.", "Spin–orbit coupling is left out, which can move the gradients at and beside Sn. In our tests it moved some heavy elements' by next to nothing, and Bi's in Bi₂Se₃ by over half.", "The remaining notes are on the crystal's structure and ground state.", "r²SCAN puts grey tin, the reference for Sn, about 0.1 eV per atom too far below white tin, the metal (against the real difference in Mehl et al., arXiv:2010.07168). So a metal's formation energy can be about 0.1 eV too high for each Sn atom, as our fit to measured intermetallics also finds, with a wide scatter. That changes its energy above the hull only where elemental Sn is a competing phase."], "structure": {"cell": {"a": 4.575, "b": 18.353, "c": 7.408}, "sites": [["Sr", "4c", 0, 0.3793, 0.25], ["Pd", "4c", 0, 0.7112, 0.25], ["Sn", "4a", 0, 0, 0], ["Sn", "4c", 0, 0.565, 0.25], ["Sn", "8f", 0, 0.1887, 0.0405]], "relaxed_in": "r²SCAN", "starting_structure": "a calculated one from the Alexandria database"}, "values": {"sites": {"Sn1": {"isomer_shift_mm_per_s": 2.59, "quadrupole_splitting_mm_per_s": -0.68, "Vzz_1e21_V_per_m2": 7.63, "asymmetry": 0.66, "Vzz_axis": "at 46° to its shortest bond (to Sn)"}, "Sn2": {"isomer_shift_mm_per_s": 2.57, "quadrupole_splitting_mm_per_s": 0.97, "Vzz_1e21_V_per_m2": -10.8, "asymmetry": 0.72, "Vzz_axis": "along b (towards a neighbouring Pd)"}, "Sn3": {"isomer_shift_mm_per_s": 2.27, "quadrupole_splitting_mm_per_s": -0.86, "Vzz_1e21_V_per_m2": 10.3, "asymmetry": 0.11, "Vzz_axis": "at 89° to its shortest bond (to Pd)"}}, "mean_isomer_shift_mm_per_s": 2.42}, "ground_state": {"method": "r²SCAN", "program": "dft", "energy_above_hull_meV_per_atom": 66, "magnetic_order": "none"}, "notes_on_the_results": {"notes": ["At Sn1, a coarser mesh of k-points changes the quadrupole splitting by 0.04 mm/s.", "By Löwdin's projections, Sn1's valence shell holds 1.55 s and 2.49 p electrons, of which the p orbital along the axis of Vzz holds 0.75 electrons, and the two across it 0.87 each on average; Sn2's valence shell holds 1.55 s and 2.44 p electrons, of which the p orbital along the axis of Vzz holds 0.89 electrons, and the two across it 0.77 each on average; Sn3's valence shell holds 1.46 s and 2.61 p electrons, of which the p orbital along the axis of Vzz holds 0.79 electrons, and the two across it 0.91 each on average. These counts move charge from anions to cations, so they compare only between sites with like neighbours, and to about 0.03 electron. In our tests an imbalance of under 0.2 electron followed the gradient poorly. In a few test crystals an s electron was worth about +3.6 mm/s of shift, and a p electron −0.4."]}, "run_times": {"this_property": ["r²SCAN single point with electric field gradients, 2 runs (12 atoms): 15 s (360 k-points) and 22 s (756 k-points) on 16 vCPUs (AMD EPYC).", "r²SCAN single point (12 atoms, 360 k-points): 26 s on 16 vCPUs (AMD EPYC).", "Together these used 17 vCPU-minutes."]}}